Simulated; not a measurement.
{"material": "amorphous La₀.₅Sc₀.₅O₀.₉₁N₀.₃₉ on GaN", "family": "amorphous insulators on GaN and silicon carbide", "design": {"channel": "GaN", "host": "La", "guest": "Sc", "share": 0.5, "nitrogen": 0.3}, "what": "band alignment of amorphous La₀.₅Sc₀.₅O₀.₉₁N₀.₃₉ on GaN(0001)", "method": "The line-up is the mean of 10 stacks in r²SCAN, and the insulator's edges are the median of 6 vibrating cells in dielectric-dependent PBE0. All were quenched with the learned potential PET-MAD. The channel's edges are HSE06's, with spin–orbit coupling. The code is our DFT code, but for the channel's lattice and spin–orbit shift and the permittivity, which are VASP's. The interfaces are abrupt, with no interlayer. A stack has a gap if r²SCAN gives it over 0.3 eV at its one k-point. The others are averaged in, and the barriers are unsound if they are the majority. The optical permittivity is from r²SCAN in VASP.", "check_against_measurements": {"summary": "Barriers for holes were compared with 18 photoemission values from three groups, mostly of simple oxides on GaN. A change of insulator within one group's values was 0.63 eV off, against 1.03 eV for predicting no change, but among the metal oxides alone it was hardly better than predicting no change. Barriers for electrons failed the same check (1.6 eV off, no better than no change), and oxynitrides, the interface's own dipole and the other properties are unchecked.", "properties": {"barrier for holes": {"bar": "missed, with an error in a change of 0.63 eV, where 0.5 was allowed and predicting no change gives 1.03", "least_change_taken_as_resolved": "0.65 eV"}}, "failed": {"barrier for electrons": "an error in a change of 1.63 eV, against a bar of 0.50 and 1.60 for predicting no change"}}, "known_limit": "Against 12 measured cases on GaN and SiC, ten of this method's conduction edges were within about 0.8 eV, as often high as low. MgO's was about 3 eV too low, and that of an oxide of Al and Ti 1.5 eV too high. So a change in the barrier for electrons between insulators was no better than predicting none.", "caveats": ["By our own rule, a cell is partly crystallised if its cations' strongest Bragg peak is over half a perfect crystal's. Glassy ones have 0.15 to 0.4 of it, and some lie between.", "The hybrid's gaps of these glasses can miss those of real films by about 2 eV either way. Silica's is 9.9 eV against a measured 8.9 (Afanas'ev and Stesmans, 2000), and MgO's barriers on GaN are 2.3 eV for holes and 0.1 for electrons, against a measured 1.2 and 2.8 (Supardan and colleagues, 2019)."], "against_photoemission": "This very pair wasn't compared. In the check's La₂O₃ on GaN, the barrier for holes is 0.97 eV below one group's measured value. Nitrogen moves the valence edge, and this design may miss by another amount.", "percent_of_stacks_with_a_gap": 100.0, "channel_gap_ev": 3.154, "values": {"electron_barrier_ev": 0.998, "hole_barrier_ev": -0.551, "insulator_gap_ev": 3.601, "density_g_cm3": 4.965, "optical_permittivity": 4.933}, "standard_errors_of_sampling": {"electron_barrier_ev": 0.116, "hole_barrier_ev": 0.103, "insulator_gap_ev": 0.041, "density_g_cm3": 0.021, "optical_permittivity": 0.021}, "partly_crystallised_but_counted_with_the_rest": {"stacks": "0 of 10", "cells_of_the_glass": "0 of 6"}, "definitions": "The barrier for holes is the channel's valence edge less the insulator's, and that for electrons is the insulator's conduction edge less the channel's. By our own rule, the glass's valence edge passes over one filled level for every 20 anions, which in oxides usually puts it 0.2 to 0.7 eV under the highest, and with nitrogen can put it further. Its conduction edge passes over up to as many empty levels that are spread over fewer than ten atoms.", "run_times": ["r²SCAN and HSE06 on the channel's crystal in our DFT code (4 atoms): 11 s on 16 vCPUs (Intel Xeon).", "melt, quench and vibrations of the glass with PET-MAD, 6 runs (97 atoms): 1,672 to 2,139 s each on 4 vCPUs (AMD EPYC).", "r²SCAN relaxation of the glass in our DFT code, 6 runs (97 atoms): 268 to 889 s each on 16 vCPUs (AMD EPYC).", "levels of the glass in our DFT code, once with HSE06 and twice with dielectric-dependent PBE0, 6 runs (97 atoms): 283 to 752 s each on 16 vCPUs (AMD EPYC).", "melt and quench of the insulator on the channel with PET-MAD, 10 runs (282 atoms): 1,044 to 1,842 s each on 16 vCPUs (AMD EPYC, Intel Xeon).", "r²SCAN relaxation of the stack in our DFT code, 10 runs (372 atoms): 539 to 1,372 s each on 16 vCPUs (AMD EPYC, Intel Xeon)."]}